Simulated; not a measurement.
{"formula": "SrCaCuGeSi2", "space_group": "Fmmm", "property": "optical response and colour of a metal", "method": {"name": "r²SCAN", "program": "dft", "known_error": "In our tests on 21 metals, its reflectance near 633 nm missed the measured one by 4 percentage points in the median, but by 19 to 28 in copper, TiN and AuAl₂, and in an earlier test by 38 in VN."}, "notes": ["The spectrum is that of independent particles, without local fields or spin–orbit coupling. The free electrons' damping isn't calculated, but taken as 0.1 eV. The transitions between bands are smeared by 0.1 eV, and their lifetimes, which would smooth peaks and dips, are left out.", "A reflectance is a flat surface's at normal incidence, and the colour is that of its mirror reflection in daylight. They and ε are means over polarisations. The film is free-standing and has that mean ε, and the sunlight is AM1.5G. The sphere is far smaller than the wavelength, and a value for a range is a mean over photon energy. The dip is the lowest clear local minimum from 390 to 750 nm, and its place is only rough.", "The lowest plasmon is taken as the first energy at which ε₁ rises through zero with an ε₂ under 2, or under 5 if that zero is sharp. The strongest peak of energy loss can lie far higher. Over 8 eV ε₁ often grazes zero, so the plasmon can be many eV wide, and another zero could have counted. Its energy hasn't been tested against measurement."], "structure": {"cell": {"a": 8.208, "b": 9.044, "c": 14.129}, "sites": [["Sr", "8h", 0, 0.245, 0], ["Ca", "8f", 0.25, 0.25, 0.25], ["Cu", "8i", 0, 0, 0.3366], ["Ge", "8i", 0, 0, 0.1706], ["Si", "16n", 0.2443, 0, 0.416]], "relaxed_in": "r²SCAN", "starting_structure": "a calculated one from the Open Quantum Materials Database"}, "values": {"unscreened_plasma_energy_of_free_electrons_eV": 1.99, "least_unscreened_plasma_energy_over_polarisations_eV": 1.5, "polarisation_of_plasmon_and_onset": "along c", "lowest_plasmon_eV": 13.57, "interband_onset_eV": null, "reflectance_percent": {"450 nm": 46, "550 nm": 42, "633 nm": 39, "650 nm": 38}, "permittivity_at_633_nm": {"ε1": 13, "ε2": 12}, "dip_in_reflectance": {"wavelength_nm": 400, "reflectance_percent": 42}, "interband_ε2": {"0.5 eV": 14, "0.75 eV": 15, "1 eV": 14, "1.25 eV": 9.6, "1.5 eV": 9.4, "2 eV": 13, "3 eV": 13, "5 eV": 7.0}, "colour_CIELAB": {"L*": 71, "a*": -3, "b*": -4, "C*": 5}, "sunlight_absorbed_by_an_opaque_piece_percent": 59, "daylight_through_a_10_nm_film_percent": 26, "width_of_hyperbolic_range_eV": 0.0, "absorption_of_a_small_sphere_in_water_um2_per_um3": {"400 to 700 nm": 10, "700 to 1350 nm": 5.8}, "mean_interband_ε2_from_800_to_2500_nm": 13}, "ground_state": {"method": "r²SCAN", "program": "dft", "energy_above_hull_meV_per_atom": 14, "magnetic_order": "none"}, "notes_on_the_results": {"notes": ["The free electrons' plasma energy is 1.99 eV (2.2 along a, 1.5 along b and 2.2 along c). The plasmon is given for light polarised along c, where the crystal conducts best. That polarisation's ε₁ first rises through zero at 0.45 eV, but with an ε₂ of 23 that is too damped to count as a plasmon. The lowest zero that is sharp, or has little loss, is the plasmon at 13.57 eV.", "Up to 8 eV, the mean ε₂ of the transitions between bands has local peaks of 18 at 0.8 eV and 18 at 2.4 eV. For light polarised along c, the ε₂ of the transitions between bands is already over 1 at 0.3 eV, the lowest energy that is looked at, so no onset is given. A clear window, in which it stays under 1 just above the plasmon, is looked for only where the plasmon lies under 5 eV.", "At 633 nm, by axis, ε is 16 + 15i along a, 6.1 + 4.5i along b and 17 + 17i along c. Depending on the polarisation, it reflects 45% along a, 24% along b and 47% along c, a contrast of 23 points.", "The absorption of a small sphere of it in water has no strong, clear peak between 0.5 and 5 eV, but rises to 67 μm² per μm³ by 5 eV. The sphere's plasmon needs ε₁ near −3.5 and a small ε₂.", "From 3.39 eV to 6.18 eV, ε₁ is negative for one polarisation and positive for another, and that is the widest of several such stretches. But to count as hyperbolic it has to be larger in size than ε₂ in both, and no such range is 0.05 eV wide. Within that stretch it comes nearest at 4.37 eV, where ε is −4.3 + 10i along a, 3.3 + 8.0i along b and −4.1 + 10i along c."]}, "run_times": {"this_property": ["r²SCAN single point with independent-particle optics (12 atoms, 243 k-points, 157 bands, k·p interpolation between the k-points): 2.1 min on 4 vCPUs (AMD EPYC)."]}}